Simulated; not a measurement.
{"formula": "AsPO4", "space_group": "Pnma", "property": "point defect", "of": {"defect": "O vacancy", "site": ["O", "8d", 0.0971, 0.0043, 0.6863]}, "method": {"name": "r²SCAN+rVV10 supercell at one k-point, searched from several starting structures in PBEsol, corrected for its size, and set against HSE06's band edges", "program": "VASP 6.6.1, with our DFT code for the band edges and the permittivity, and pydefect 0.10.1 for the correction", "known_error": "Seven anion vacancies' levels were 0.6 eV from measured ones on average; formation energies were 0.5 eV off for Schottky and Frenkel pairs, nearly all in halides, and a like calculation of neutral oxygen vacancies was 0.8 eV off."}, "notes": ["Charges from +2 to −4 were calculated, in a supercell of 96 atoms whose images lie 10.9 Å apart. There, at one mean-value k-point, away from Γ, VASP relaxed 20 defect structures with PBEsol, and then, with r²SCAN+rVV10, the best at each charge that the defect held. A relaxation stops, often at its first step in the second functional, once it is predicted to gain under 4 meV more in the first or 8 meV in the second, and that gain is counted. One that runs out of steps may have up to 50 meV left. The size correction (after Kumagai and Oba) uses a static permittivity of 5.5 to 12.2 by axis. Of three sites it is on the one that is lowest at a charge of +2, by 0.19 and 1.78 eV in PBEsol. Its other charges were started only there, and on another site its levels may differ.", "Only the nearest neighbours are listed, so longer bonds may be left out.", "The remaining notes are on the crystal's structure and ground state.", "The gap in r²SCAN+rVV10 is typically 20 to 30% too narrow, by our tests."], "caution": "Some of these results are doubtful; see the notes after them.", "values": {"stable_charges": null, "transition_levels": null, "formation_energy_with_fermi_level_at_valence_band_top_eV": null, "formation_energy_with_fermi_level_in_mid_gap_eV": null}, "structure": {"cell": {"a": 8.301, "b": 5.04, "c": 7.108}, "sites": [["As", "4c", 0.2494, 0.25, 0.1998], ["P", "4c", 0.0782, 0.25, 0.819], ["O", "4c", 0.2333, 0.25, 0.9457], ["O", "4c", 0.4208, 0.25, 0.5827], ["O", "8d", 0.0971, 0.0043, 0.6863]], "relaxed_in": "r²SCAN+rVV10", "starting_structure": "a measured one from the Crystallography Open Database"}, "ground_state": {"method": "r²SCAN+rVV10", "program": "our DFT code", "energy_above_hull_meV_per_atom": 0, "magnetic_order": "none"}, "notes_on_the_results": {"notes": ["The band edges are HSE06's, by our DFT code, 6.5 eV apart. Aligned by the mean electrostatic potential, HSE06's valence-band top lies 0.65 eV below r²SCAN+rVV10's, and its conduction-band bottom 0.43 eV above r²SCAN+rVV10's, whose gap is 5.42 eV with the supercell's settings. Unless it is said below, a deep level stays put while those edges move, so its depth changes by that edge's shift.", "The defect's levels aren't settled, since at a charge of −3 and −4 the whole cell rearranged. Started from the same rearrangement, the perfect supercell gains nothing that matters in PBEsol, so the rearrangement is the defect's own, and reaches too far for this cell.", "The study goes on without counting those runs of the defect, so none of the numbers below is settled. That leaves no calculated state at a charge of −4, though one there may be stable. It may lie far lower, so any formation energy below may be far too high, and any charge beyond those that were calculated is a guess. As the Fermi level rises through the gap, the defect's charge goes from +2 to 0, then −1, then −2, then −3. (+2/0) lies 2.97 eV above the valence-band top and 3.53 eV below the conduction-band bottom. It takes more than one electron at once (negative U), and there the charge +1 lies 0.30 eV higher. (0/−1) lies 5.09 eV above the valence-band top and 1.40 eV below the conduction-band bottom. (−1/−2) lies 5.44 eV above the valence-band top and 1.06 eV below the conduction-band bottom. (−2/−3) lies 5.72 eV above the valence-band top and 0.78 eV below the conduction-band bottom.", "At a charge of +2, one P atom nearby moves 1.1 Å away from the site, and then has 4 O at 1.47 to 1.67 Å. At a charge of 0, its nearest P (at first 1.56 Å away) moves about 0.35 Å inwards, and its nearest As (at first 1.81 Å away) moves about 0.1 Å inwards. At a charge of −1, with one unpaired electron and 66% of the atoms' spin on one As, its nearest P (at first 1.56 Å away) moves by under 0.05 Å on average, and its nearest As (at first 1.81 Å away) moves about 0.05 Å inwards. At a charge of −2, its nearest P (at first 1.56 Å away) moves by under 0.05 Å on average, and its nearest As (at first 1.81 Å away) moves about 0.25 Å inwards. At a charge of −3, with one unpaired electron and 77% of the atoms' spin on one As, its nearest P (at first 1.56 Å away) moves about 0.05 Å outwards, and its nearest As (at first 1.81 Å away) moves about 0.25 Å inwards.", "Formation energy, not settled: 1.51 eV with the Fermi level in mid-gap (−4.43 eV at the valence-band top and −1.73 eV at the conduction-band bottom), under the conditions of growth that favour the defect most, with a chemical potential, counted from the element at 0 K, of −2.62 eV for O, in equilibrium with elemental As and solid P₂O₅ from the Materials Project. Under the conditions that favour it least, it costs 1.52 eV more. Where the energy is below zero, the defect would form until it had moved the Fermi level.", "At a charge of +1 the defect can capture a hole from the valence-band top, which frees 3.28 eV. Its luminescence isn't settled, since its levels aren't, so these numbers are only for information. The atoms then move, by 9.5 amu^½ Å in mass-weighted distance, and give 2.21 eV to phonons, so the emission peaks at 1.06 eV. Of that relaxation, 0.48 eV is the correction for the cell's size, mostly for the ions' polarisation beyond it. The motion and its forces are only those within the cell. By the forces that set off that motion, the phonons' mean energy is 52 meV, and so the Huang–Rhys factor is 43. That makes the band 0.80 eV wide at half its height in the cold, and 0.91 eV at 300 K. The two states' parabolas cross 0.13 eV up, which is the classical barrier to capture without light. Any error in HSE06's gap passes into these energies. This capture is at the level (+2/+1), 3.28 eV above the valence-band top and 3.22 eV below the conduction-band bottom. That isn't among the levels above, since the state at a charge of +1 misses being stable by 0.30 eV where it comes nearest. In that state, with one unpaired electron and 80% of the atoms' spin on one As, one P atom nearby moves 1.1 Å away from the site, and then has 4 O at 1.47 to 1.67 Å.", "At a charge of −3 and −4 at least one starting structure didn't settle, or rearranged the whole cell, and is left out. At a charge of −3 the defect has more electrons than its kind usually holds. The extra electrons may be trapped on the host's atoms beside it, and no run shows whether they would be lower if trapped far away.", "These further numbers aren't settled. States at a charge of −3 and −4 aren't counted, since the whole cell rearranged. If they are counted, then by r²SCAN+rVV10's own states, at +2, +1, 0, −1, −2, −3 and −4, (0/−3) lies 1.57 eV below the conduction-band bottom, and (−3/−4) lies 1.40 eV below the conduction-band bottom.", "The remaining notes are on the crystal's structure and ground state.", "An estimate puts this formula's other structure higher. It rests on a stored DFT result in VASP's r²SCAN+D4, shifted by a fit to the scale of our DFT code's r²SCAN+rVV10. Only the shift depends on a structure that a learned potential relaxed."]}, "run_times": {"this_property": ["Our DFT code, r²SCAN single point (24 atoms, 36 k-points): 13 s on 4 vCPUs (AMD EPYC).", "Our DFT code, r²SCAN single point (24 atoms, 144 k-points): 14 s on 16 vCPUs (AMD EPYC).", "Our DFT code, r²SCAN single point with band energies, 2 runs (24 atoms, 36 k-points): 8 s (bands at 47 k-points) and 19 s (bands at 81 k-points) on 16 vCPUs (AMD EPYC).", "Our DFT code, r²SCAN single point with band energies (24 atoms, 36 k-points, bands at 14 k-points): 14 s on 4 vCPUs (AMD EPYC).", "Our DFT code, HSE06 single point with band energies (24 atoms, 24 k-points, bands at 5 k-points): 84 s on 16 vCPUs (AMD EPYC).", "Our DFT code, r²SCAN single point with band energies (24 atoms, 64 k-points, bands at 4 k-points): 15 s on 4 vCPUs (AMD EPYC).", "Our DFT code, r²SCAN DFPT Γ-point phonons, permittivity and Born charges with their ground state (24 atoms, 36 k-points, further k-points of its own for the field's response): 37 s on 16 vCPUs (AMD EPYC).", "pydefect, finite-size charge corrections, 26 runs: 2 to 4 s each on 4 vCPUs, summing to 73 s.", "Its runs, timed or not, include those on the perfect crystal, and any on an element, but not those behind its hull of competing phases."]}}